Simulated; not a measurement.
{"formula": "GaC4N2H4Cl3", "space_group": "C2/c", "property": "dielectric response", "method": {"name": "r²SCAN perturbation theory for the field, and r²SCAN+rVV10 finite displacements for the vibrations, at 0 K", "program": "dft"}, "notes": ["Harmonic stretches of bonds to H lie several per cent above the real ones.", "Any group that turns in the real crystal, and would add to the static permittivity, is held here in one orientation.", "The indices and the reflectance, at normal incidence, hold well below the gap and above the vibrations, and the polarisability is by Clausius and Mossotti's relation. A single permittivity is a mean over directions, and the single index and the reflectance follow from the mean electronic permittivity. The principal indices are listed lowest first, and the birefringence is their spread.", "Tensors have x along a and y in the plane of a and b, and a Born tensor is that of the atom at its site's listed position, with a row for each direction of the field. An element's sites are numbered in the structure's order.", "The listed frequencies are harmonic, at Γ and transverse, with each degenerate set given once. Stability away from Γ wasn't calculated.", "The remaining notes are on the crystal's structure and ground state.", "The gap in r²SCAN+rVV10 is typically 20 to 30% too narrow, by our tests."], "values": {"static_permittivity": 4.6, "electronic_permittivity": 2.91, "ionic_permittivity": 1.69, "refractive_index": 1.71, "principal_refractive_indices": [1.649, 1.693, 1.772], "birefringence": 0.123, "reflectance_below_the_gap": 0.068, "electronic_polarisability_Å3_per_formula_unit": 18.1, "static_permittivity_tensor": [[4.89, 0, 1.29], [0, 3.72, 0], [1.29, 0, 5.19]], "electronic_permittivity_tensor": [[2.86, 0, 0.2], [0, 2.87, 0], [0.2, 0, 3.0]], "born_charges_e": [{"site": "Ga", "mean": 2.94, "tensor": [[2.97, 0, 0.47], [0, 2.56, 0], [0.46, 0, 3.3]]}, {"site": "C1", "mean": 0.06, "tensor": [[0.23, -0.12, 0.21], [0.24, 0.08, 0.62], [-0.29, -0.12, -0.12]]}, {"site": "C2", "mean": 0.06, "tensor": [[-0.02, -0.01, -0.36], [-0.42, -0.01, -0.49], [0.14, 0.19, 0.21]]}, {"site": "N", "mean": -0.53, "tensor": [[-0.59, 0.05, -0.3], [0.1, -0.2, -0.15], [-0.27, -0.1, -0.8]]}, {"site": "H1", "mean": 0.18, "tensor": [[0.13, -0.02, -0.03], [0, 0.16, 0.04], [0.03, 0.02, 0.24]]}, {"site": "H2", "mean": 0.18, "tensor": [[0.18, -0.03, 0.06], [-0.03, 0.17, -0.05], [0, 0.01, 0.2]]}, {"site": "Cl1", "mean": -0.93, "tensor": [[-0.7, 0, -0.09], [0, -1.33, 0], [-0.05, 0, -0.78]]}, {"site": "Cl2", "mean": -0.95, "tensor": [[-1.05, -0.21, 0.24], [-0.23, -0.82, 0.19], [0.18, 0.12, -0.99]]}], "infrared_active_frequencies_cm-1": [64, 73, 78, 112, 120, 143, 161, 170, 181, 185, 193, 236, 326, 361, 361, 372, 373, 490, 491, 831, 831, 1010, 1011, 1072, 1076, 1118, 1119, 1144, 1146, 1265, 1267, 1439, 1440, 1511, 1512, 3196, 3197, 3204, 3204], "permittivity_that_each_adds": [0.02, 0.02, 0.04, 0.2, 0.13, 0.95, 0.0, 0.02, 0.0, 0.0, 0.0, 0.01, 0.0, 0.0, 0.0, 0.09, 0.12, 0.02, 0.01, 0.0, 0.0, 0.0, 0.0, 0.01, 0.0, 0.0, 0.0, 0.01, 0.0, 0.0, 0.0, 0.0, 0.01, 0.0, 0.0, 0.0, 0.0, 0.0, 0.0], "other_optical_frequencies_cm-1": [47, 60, 75, 90, 100, 103, 112, 129, 151, 153, 182, 244, 250, 269, 270, 317, 372, 384, 669, 671, 712, 712, 766, 767, 933, 933, 1008, 1008, 1057, 1057, 1238, 1242, 1355, 1357, 1566, 1566, 1644, 1644, 3196, 3196, 3206, 3207], "highest_polar_longitudinal_frequency_cm-1": 3204}, "structure": {"cell": {"a": 10.996, "b": 6.298, "c": 11.473, "beta": 101.4}, "sites": [["Ga", "4e", 0, 0.2205, 0.25], ["C", "8f", 0.1699, 0.0883, 0.4858], ["C", "8f", 0.2367, 0.3966, 0.4139], ["N", "8f", 0.1572, 0.2345, 0.4002], ["H", "8f", 0.1062, 0.0445, 0.9737], ["H", "8f", 0.2259, 0.4844, 0.8446], ["Cl", "4e", 0, 0.8728, 0.25], ["Cl", "8f", 0.1098, 0.3799, 0.135]], "relaxed_in": "r²SCAN+rVV10", "starting_structure": "a measured one from the Crystallography Open Database"}, "ground_state": {"method": "r²SCAN+rVV10", "program": "dft", "energy_above_hull_meV_per_atom": 205, "magnetic_order": "none"}, "notes_on_the_results": {"notes": ["Of the 1.69 that the ions add to the mean permittivity, 0.95 comes from the vibration at 143 cm⁻¹ (kinetic energy 61% Ga and 36% Cl) and 0.20 from that at 112 cm⁻¹ (78% Cl and 10% C). The polar vibrations' mean frequency, weighted by what each adds and taken over inverse squares, is 143 cm⁻¹. That leaves out those under 78 cm⁻¹, which together add only 0.05.", "The lowest optical vibration's kinetic energy is 64% Cl and 27% Ga, and the highest one's 91% H.", "The structure's symmetry forbids piezoelectricity."], "on_the_method": {"known_error": "In our tests against measurements, in r²SCAN, electronic permittivities of main-group and closed-shell compounds were typically 4% too high (65 crystals), and static ones under 20 were 4% off (85, mostly measured at room temperature), but no tested crystal was molecular or hydrogen-bonded."}}, "run_times": {"this_property": ["r²SCAN+rVV10 finite-difference Γ-point phonons with their ground state (28 atoms, 24 k-points): 2.5 min on 16 vCPUs (AMD EPYC).", "r²SCAN DFPT permittivity and Born charges with their ground state (28 atoms, 24 k-points, further k-points of its own for the field's response): 15 s on 16 vCPUs (AMD EPYC).", "Together these used 45 vCPU-minutes."]}}